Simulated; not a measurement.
{"formula": "TiCoPd2", "space_group": "P4/mmm", "property": "plasma frequency and Fermi velocity", "method": {"name": "r²SCAN", "program": "The DFT code and BoltzTraP2 26.3.1", "known_error": "In our tests on 28 metals, its plasma frequencies missed the measured ones by 13% in the median and were mostly too high, most of all in the magnets Fe and FeSn, at 1.7 and 2.6 times the measured."}, "notes": ["BoltzTraP2 interpolated the bands from 322 irreducible k-points. The sums over the Fermi surface are at 300 K, without spin–orbit coupling. The plasma frequency is Drude's, unscreened. All electrons are taken to have one mean free path λ, which isn't calculated. Correlations that make electrons heavier are left out.", "These are the figures of the magnetic order that is given, and can change much with that order.", "The remaining notes are on the crystal's structure and ground state.", "r²SCAN puts the magnetic metals Cr, Fe and Co too low in energy beside many of their compounds, so one that has been made can seem unstable, most of all where that element is among its competing phases.", "r²SCAN can give a metal moments that are too large, or that the real one lacks, and can choose the wrong order."], "structure": {"cell": {"a": 3.81, "c": 3.814}, "sites": [["Ti", "1a", 0, 0, 0], ["Co", "1c", 0.5, 0.5, 0], ["Pd", "2e", 0, 0.5, 0.5]], "relaxed_in": "r²SCAN", "starting_structure": "a calculated one from the Alexandria database"}, "values": {"plasma_frequency_eV": 3.19, "rms_fermi_velocity_1e5_m_per_s": 3.52, "resistivity_times_mean_free_path_1e-16_ohm_m2": 21.6, "lowest_plasma_frequency_eV": 2.92, "highest_plasma_frequency_eV": 3.66, "resistivity_times_mean_free_path_along_best_axis_1e-16_ohm_m2": 16.4, "resistivity_times_mean_free_path_along_worst_axis_1e-16_ohm_m2": 25.6, "spin_polarisation_of_current_percent": -23}, "ground_state": {"method": "r²SCAN", "program": "dft", "energy_above_hull_meV_per_atom": 83, "magnetic_order": "ferrimagnetic"}, "notes_on_the_results": {"notes": ["The plasma frequency is 2.92 eV in the ab plane and 3.66 along c, with a root mean square of 3.19.", "The resistivity times λ is 25.6 × 10⁻¹⁶ Ω m² in the ab plane and 16.4 along c, with a harmonic mean of 21.6.", "The mean plasma frequency is 1.98 eV for the majority spin and 2.50 eV for the minority spin, which add in squares. In these sums the two spins have 0.03 and 0.40 states per eV and atom, with root-mean-square velocities of 8.23 and 2.86 × 10⁵ m/s. With one relaxation time, the current's spin polarisation is 23%, in favour of the minority spin."]}, "run_times": {"this_property": ["r²SCAN single point with band energies, 3 runs (4 atoms, 3,920 k-points, spin-polarised): from 12 s (bands at 320 k-points) to 18 s (bands at 322 k-points) on 16 vCPUs, summing to 43 s.", "BoltzTraP2, band interpolation and Boltzmann transport, 2 runs (4 atoms, 11 bands): 18 s (135 irreducible k-points) and 19 s (322 irreducible k-points) on 4 vCPUs (Intel Xeon).", "Together these used 14 vCPU-minutes."]}}